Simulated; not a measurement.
{"formula": "MgH2", "space_group": "P4_2/mnm", "property": "relaxed structure and ground state", "method": {"name": "LDA", "program": "dft", "in_general": "The crystal is relaxed with density functional theory in a plane-wave PAW code, using LDA, the local density approximation, with spin. DFT starts from a learned potential's guess (PET-MAD or PET-OMat) where that lies near the starting structure, and from the starting structure too where the guess goes far. A few collinear magnetic orders are tried wherever a moment survives, and the relaxation keeps the starting symmetry unless such an order lowers it. All this is at 0 K, for perfectly ordered crystals, without zero-point energy, spin–orbit coupling, a Hubbard U or long-range dispersion forces.", "caveats": ["Its PAW files were made for PBE, and in tests two programs' LDA formation energies typically differed by 0.01 eV per atom, and by 0.02 in oxides."]}, "values": {"volume_Å3_per_atom": 9.72, "density_g_per_cm3": 1.5, "formation_energy_eV_per_atom": -0.302, "band_gap_eV": 3.4, "least_direct_gap_eV": 4.37, "magnetic_order": "none"}, "structure": {"cell": {"a": 4.428, "c": 2.973}, "sites": [["Mg", "2a", 0, 0, 0], ["H", "4f", 0.3043, 0.3043, 0]], "relaxed_in": "LDA", "starting_structure": "a measured one from the Crystallography Open Database", "before_relaxation": {"space_group": "P4_2/mnm", "cell": {"a": 4.517, "c": 3.021}, "sites": [["Mg", "2a", 0, 0, 0], ["H", "4f", 0.306, 0.306, 0]]}}, "measured": ["Measured at an unlisted temperature: a = 4.517 Å and c = 3.021 Å (Ellinger et al., Journal of the American Chemical Society 77, 2647, 1955; COD 4124639). The relaxed volume is 5.4% smaller. In the measured cell, the relaxed fractional coordinates put every atom within 0.02 Å of its measured place."], "notes_on_the_results": {"notes": ["Relaxed MgH₂: space group P4_2/mnm, 6 atoms in the primitive cell, 9.72 Å³ per atom, 1.50 g/cm³", "Neighbours: Mg has 6 H (2 at 1.91 and 4 at 1.93 Å) [MgH₆ octahedron, angles 79 to 101°]. H has 3 Mg (1 at 1.91 and 2 at 1.93 Å). The shortest Mg–Mg distance is 2.97 Å.", "Formation energy: −0.302 eV per atom, from hcp Mg (space group P6_3/mmc) and H₂ molecules.", "Magnetism: no moments survive from a start with parallel spins.", "Band gap (LDA): 3.40 eV, indirect, from a point near k = (0.15, 0.15, 0.07) to a point near k = (0.4, 0.4, 0.5). The least direct gap is 4.37 eV, at a point near k = (0.35, 0.35, 0.5). Here k is in the reciprocal axes of the conventional cell."]}, "run_times": {"this_calculation": ["LDA single point, 2 runs (6 atoms): 1 s (648 k-points) and 2 s (144 k-points, spin-polarised) on 4 vCPUs (AMD EPYC).", "LDA relaxation (6 atoms, 144 k-points, 5 steps): 2 s on 4 vCPUs (AMD EPYC).", "LDA single point with band energies, 3 runs (6 atoms, 144 k-points): from 1 s (bands at 120 k-points) to 2 s (bands at 18 k-points) on 4 vCPUs (AMD EPYC), summing to 4 s.", "Together these used 36 vCPU-seconds."]}}